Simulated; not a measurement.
{"formula": "RbSnCl3", "space_group": "Pnma", "property": "Mössbauer parameters", "of": {"nucleus": "119Sn"}, "method": {"name": "r²SCAN+rVV10", "program": "dft", "known_error": "In our tests its isomer shifts missed 27 measured ones by 0.12 mm/s on average, and its splittings were typically a quarter off, and too large for tin(II)."}, "notes": ["The parameters are for atoms at rest. Velocities are for the γ ray of 23.87 keV. The splitting has the sign of eQVzz, for the excited level's tabulated quadrupole moment Q of −132 mb (Stone, IAEA, INDC(NDS)-0833, 2021).", "The isomer shift is against CaSnO₃ or SnO₂, from the density at the nucleus by a straight line that is fitted to the measured shifts of 27 sites. How well it ranks similar crystals hasn't been tested.", "Spin–orbit coupling is left out, which can move the gradients at and beside Sn. In our tests it moved some heavy elements' by next to nothing, and Bi's in Bi₂Se₃ by over half.", "The remaining notes are on the crystal's structure and ground state.", "The gap of a halide in r²SCAN+rVV10 is typically 25 to 35% too narrow, by our tests."], "values": {"sites": {"Sn": {"isomer_shift_mm_per_s": 3.87, "quadrupole_splitting_mm_per_s": 1.33, "Vzz_1e21_V_per_m2": -15.8, "asymmetry": 0.26, "Vzz_axis": "towards a neighbouring Cl"}}}, "structure": {"cell": {"a": 8.591, "b": 4.228, "c": 15.961}, "sites": [["Rb", "4c", 0.0872, 0.25, 0.1563], ["Sn", "4c", 0.3797, 0.25, 0.9302], ["Cl", "4c", 0.2082, 0.25, 0.8035], ["Cl", "4c", 0.3137, 0.25, 0.4967], ["Cl", "4c", 0.4671, 0.25, 0.15]], "relaxed_in": "r²SCAN+rVV10", "starting_structure": "a calculated one from the Alexandria database"}, "ground_state": {"method": "r²SCAN+rVV10", "program": "dft", "energy_above_hull_meV_per_atom": 1, "magnetic_order": "none"}, "notes_on_the_results": {"notes": ["By Löwdin's projections, Sn's valence shell holds 1.86 s and 1.45 p electrons, of which the p orbital along the axis of Vzz holds 0.56 electrons, and the two across it 0.45 each on average. These counts move charge from anions to cations, so they compare only between sites with like neighbours, and to about 0.03 electron. In our tests an imbalance of under 0.2 electron followed the gradient poorly. In a few test crystals an s electron was worth about +3.6 mm/s of shift, and a p electron −0.4."]}, "run_times": {"this_property": ["r²SCAN+rVV10 single point with electric field gradients (20 atoms, 72 k-points): 7 s on 16 vCPUs (AMD EPYC).", "r²SCAN+rVV10 single point (20 atoms, 72 k-points): 21 s on 16 vCPUs (Intel Xeon).", "Together these used 7.5 vCPU-minutes."]}}